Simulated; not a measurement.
{"formula": "AgCdInSe3", "space_group": "Cm", "property": "surface energy and band edges", "of": {"face": "(2 0 -1)", "terminations": ["half a plane of Cd, with Se at 1.42 Å beneath it as cut", "half a plane of Cd, with Se at 0.49 Å beneath it as cut"]}, "method": {"name": "r²SCAN+rVV10 on a slab", "program": "dft"}, "notes": ["The cut leaves half of one plane on each side, and a face that ends in a whole plane can have very different values.", "The cut breaks 6.6 Cd–Se (2.61 to 2.68 Å) and 3.3 Ag–Se (2.66 Å) bonds per nm², for the two new faces together.", "The slab's two sides differ, so its energy and stress are their means, and any pair of numbers is in the order of the terminations.", "The slab is bare and stoichiometric. A learned potential (PET-OMat) chose its cut.", "The remaining notes are on the crystal's structure and ground state.", "r²SCAN+rVV10 puts Cu's and Ag's filled d levels too high, so such a compound's gap is typically 0.6 to 1.1 eV too narrow, and can close."], "caution": "Some of these results are doubtful; see the notes after them.", "values": {"mean_surface_energy_J_per_m2": null, "ionisation_energy_eV": null, "electron_affinity_eV": null}, "structure": {"cell": {"a": 14.222, "b": 4.262, "c": 6.125, "beta": 115.62}, "sites": [["Ag", "2a", 0, 0, 0], ["Cd", "2a", 0.3344, 0, 0.3319], ["In", "2a", 0.6626, 0, 0.6458], ["Se", "2a", 0.1652, 0, 0.9042], ["Se", "2a", 0.4988, 0, 0.2459], ["Se", "2a", 0.831, 0, 0.5826]], "relaxed_in": "r²SCAN+rVV10", "starting_structure": "a calculated one, made by putting other elements into a structure from the Materials Project or the Crystallography Open Database and relaxing it with the learned potential PET-OMat", "slab": {"atoms": 48, "thickness_A": 22.1, "surface_cell": {"a": 7.41, "b": 8.52, "gamma": 106.7}}}, "ground_state": {"method": "r²SCAN+rVV10", "program": "dft", "energy_above_hull_meV_per_atom": 14, "magnetic_order": "none"}, "notes_on_the_results": {"notes": ["As cut, the slab seems to have an electric field inside, from a polar cut or from charge that passes between its sides, and it wasn't relaxed. Another termination of this face needn't have one. Such a field tilts a slab's levels, and makes its energy depend on its thickness. So its figures are unreliable, and none is given as a value."], "on_the_method": {"known_error": "None applies, since it gives no value."}}, "run_times": {"this_property": ["The learned potential PET-OMat, first guess at the structure, which DFT may not use (6 atoms): 8 s on 4 vCPUs (AMD EPYC).", "The learned potential PET-OMat, screening and relaxations of candidate slabs, 5 runs (at most 128 atoms): from 29 s (1 face) to 3.1 min (15 faces) on 16 vCPUs, summing to 6.4 min.", "r²SCAN+rVV10 relaxation in a fixed cell, 2 runs (8 k-points, cell with vacuum, 5 steps): 32 s (30 atoms) and 82 s (48 atoms) on 16 vCPUs (AMD EPYC).", "r²SCAN+rVV10 single point, 27 runs: from 16 s (18 atoms, 35 k-points, cell with vacuum) to 4.8 min (72 atoms, 36 k-points, cell with vacuum) on 16 vCPUs, summing to 42 min.", "r²SCAN+rVV10 single point, 5 runs (6 atoms): from 22 s (196 k-points) to 38 s (210 k-points) on 4 vCPUs, summing to 2.5 min.", "r²SCAN+rVV10 single point with band energies (48 atoms, 15 k-points, bands at 17 k-points, cell with vacuum): 2.5 min on 16 vCPUs (AMD EPYC).", "r²SCAN+rVV10 single point with band energies (6 atoms, 135 k-points, bands at 1 k-point): 18 s on 4 vCPUs (AMD EPYC).", "HSE06 single point with band energies, 2 runs (6 atoms, 135 k-points): 25 s (bands at 1 k-point) and 30 s (bands at 5 k-points) on 16 vCPUs (AMD EPYC).", "HSE06 single point, 2 runs: 67 s (6 atoms, 135 k-points) and 16 min (30 atoms, 6 k-points, cell with vacuum) on 16 vCPUs (AMD EPYC).", "Together these used 19 vCPU-hours.", "These runs were for 8 cuts of its faces together."]}}